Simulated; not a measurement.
{"formula": "MnCr2GeSe6", "space_group": "R3", "property": "refractive index and optical absorption", "method": {"name": "r²SCAN by independent particles, moved to HSE06's gap, without excitons, local fields, phonons or spin–orbit coupling", "program": "dft", "known_error": "We have no test on magnets, and in our tests on 54 other crystals with direct gaps over 1.2 eV, it missed the refractive index measured below the gap by 3% on average."}, "notes": ["HSE06 can open a false gap in a magnetic chalcogenide, pnictide or intermetallic compound of V, Cr, Fe, Co or Ni that is really a metal, or make a real gap far too wide: in one of our tests three times the measured one.", "The onsets share the error of HSE06's gap. In our tests on 44 magnetic insulators of 3d metals, HSE06 missed the measured gap, mostly an edge of absorption, by 0.7 eV on average, and was usually too wide.", "The remaining notes are on the crystal's structure and ground state.", "r²SCAN can choose the wrong magnetic order, or give one to a crystal that really has none."], "caution": "Some of these results are doubtful; see the notes after them.", "structure": {"cell": {"a": 6.452, "c": 17.436}, "sites": [["Mn", "3a", 0, 0, 0], ["Cr", "3a", 0, 0, 0.1937], ["Cr", "3a", 0, 0, 0.6927], ["Ge", "3a", 0, 0, 0.5009], ["Se", "9b", 0.032, 0.6782, 0.2659], ["Se", "9b", 0.0277, 0.3552, 0.7666]], "relaxed_in": "r²SCAN", "starting_structure": "a calculated one from the Alexandria database"}, "values": {"refractive_index_at_long_wavelengths": 4.17, "electronic_permittivity": 17.3, "refractive_index_at_589_nm": 4.04, "refractive_index_at_589_nm_by_polarisation": {"across c": 3.9, "along c": 4.32}, "birefringence_at_long_wavelengths": 0.077, "birefringence_at_589_nm": 0.428, "abbe_number": null, "onset_of_direct_absorption_at_1_per_μm_eV": 0.93, "onset_above_band_gap_eV": 0.12, "onset_of_direct_absorption_at_10_per_μm_eV": 1.01, "direct_absorption_at_589_nm_per_μm": 46, "efficiency_of_an_ideal_solar_cell_0.5_μm_thick_by_direct_absorption_percent": 25.2}, "ground_state": {"method": "r²SCAN", "program": "dft", "energy_above_hull_meV_per_atom": 125, "magnetic_order": "antiferromagnetic", "kind_of_order_is_decided_in_this_method": false}, "notes_on_the_results": {"notes": ["Every transition is moved up by 0.52 eV, which makes the least direct gap 0.93 eV, as in HSE06. The band gap in HSE06 is 0.81 eV, and without phonons nothing is absorbed between the two.", "The transition across r²SCAN's least direct gap is weak: its Kane energy 2|p|²/m is 0.41 eV, as a mean over polarisations (0.62 across c and 0.00 along c). That is summed over the 2 transitions within about 0.03 eV of the lowest. The first transition at that point whose mean Kane energy is 1 eV or more lies 1.13 eV higher. But absorption is strong just above that gap, so the transition across the least direct gap doesn't describe the edge.", "The polarisations' onsets lie close together: their spread, from where one reaches 1 per μm to where all do, is 0.06 eV.", "Up to 8 eV, the mean ε₂, smoothed by 0.1 eV, has peaks of 16 at 1.1 eV and 16 at 2.2 eV.", "Light of 589 nm lies above the direct gap, so the index there is the real part of a complex one, which we haven't tested and which can change fast with the wavelength. The mean index doesn't rise from 656 nm to 486, where it is 4.03 and 3.45, so it has no Abbe number.", "Sunlight (AM1.5G) offers 53.7 mA/cm² above the band gap of 0.81 eV, of which a film 500 nm thick on a mirror, with no reflection at its front, absorbs 51.8 by direct transitions. With only the radiative loss of a perfect absorber with that gap, a film's efficiency would be 25.2%. That is as uncertain as the absorption near the edge.", "The shift exceeds the gap that it corrects, so the strength of the absorption near the edge is uncertain. Where that absorption is strong, the index is uncertain too, even at long wavelengths. In a magnet one shift for all transitions is crude, and those within an ion's own shell, which colour many such crystals, are missing.", "The remaining notes are on the crystal's structure and ground state.", "Against the structure on which the magnetic orders were first compared, the lowest one's relaxation shifts atoms by up to 0.07 Å.", "Calculated moments can open a gap as narrow as this crystal's in one that is really a metal, as r²SCAN's do in TaSe₂, though a real gap may also be wider."]}, "run_times": {"this_property": ["HSE06 single point with band energies, 4 runs (20 atoms, 25 k-points, spin-polarised): from 90 s (bands at 6 k-points) to 1.8 min (bands at 7 k-points) on 32 vCPUs (AMD EPYC), summing to 6.5 min.", "PBEsol+U single point, 6 runs (20 atoms, 16 k-points, spin-polarised): 14 to 34 s each on 4 vCPUs (AMD EPYC), summing to 2.6 min.", "PBEsol+U search for the lowest filling of the orbitals (20 atoms, 16 k-points, spin-polarised, light settings): 1.7 min on 4 vCPUs (AMD EPYC).", "r²SCAN single point with independent-particle optics (20 atoms, 256 k-points, 263 bands, k·p interpolation between the k-points, spin-polarised): 3.2 min on 16 vCPUs (AMD EPYC).", "r²SCAN single point with independent-particle optics (20 atoms, 256 k-points, 1 k-point for the optics, 55 empty bands, spin-polarised): 1.9 min on 16 vCPUs (AMD EPYC).", "Together these used 5.1 vCPU-hours."]}}